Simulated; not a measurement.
{"material": "amorphous Hf₅₇Ti₂₄Al₁₁Si₈ oxide", "family": "amorphous high-κ oxides", "design": {"base": "Hf", "second": "Al", "second_percent": 11, "third": "Ti", "third_percent": 24, "fourth": "Si", "fourth_percent": 8, "nitrogen": 0}, "nominal_atomic_percent": {"Al": 3.74, "Hf": 19.35, "O": 66.04, "Si": 2.72, "Ti": 8.15}, "method": "One cell of this glass, which learned potentials quenched from the melt and DFT then relaxed. One cell's values scatter about the glass's. Springs kept the hot anions from pairing. So fast a quench leaves more disorder than a real glass has, and the composition may really crystallise or unmix. VASP then calculated the cells in r²SCAN+rVV10 at one k-point, without spin. A cell counts as relaxed if no force is over 0.15 eV/Å. A learned potential proposes how the ions follow a strain or a field, and directions in which it slides are pinned. That can leave one cell's modulus a fifth too high. The moduli are Voigt's averages, an upper bound. Neighbours are counted within 1.32 times the cation's usual distance to its three nearest anions, and their means are over the cations. The mean bond length averages each kind of bond's median. The formation energy is from the elements' crystals and molecules, whose runs had their own cutoff and k-meshes, with no correction. The electrons' responses are plain r²SCAN's. The spectrum is of independent electrons on a finer mesh, with the empty bands raised by HSE06's shift. Tauc's line is fitted where α is 30,000 to 200,000 per cm, and no gap is given where it ends well below the cells' lowest transitions. The index is at 633 nm, from ε∞ in a finite field, with that spectrum's dispersion.", "check_against_measurements": {"summary": "Against measurements on dense films and bulk glasses of oxides and oxynitrides, this method's mean error, and its root-mean-square error in a change, were: density 1% low and 5% (45 cases); Young's modulus 18% low and 21% (29 cases); index 1% high and 3% (34 cases); dielectric constant κ 3% low and 37% (76 cases); Tauc gap 13% low and 23% (31 cases, and 1 with no value). Over amorphous materials of all sorts, they were 1% high and 2% for 50 bond lengths, and 1% high and 13% for 53 coordination numbers. No formation energy or thermal conductivity was compared.", "properties": {"density": {"bar": "met", "least_change_taken_as_resolved": "12%"}, "Young's modulus": {"bar": "missed, with an error in a change of 21% (23% among films), against a bar of 11% and 64% for predicting no change", "least_change_taken_as_resolved": "26%"}, "refractive index": {"bar": "missed, with an error in a change of 4.1% among films, against a bar of 3.5% and 19% for predicting no change", "least_change_taken_as_resolved": "7%"}, "dielectric constant κ": {"bar": "missed, with an error in a change of 37% (45% among films), against a bar of 15% and 90% for predicting no change", "least_change_taken_as_resolved": "57%"}, "Tauc gap": {"bar": "missed, with an error in a change of 23%, against a bar of 9% and 39% for predicting no change", "least_change_taken_as_resolved": "26%"}, "mean bond length": {"bar": "missed, with an error in a change of 2.7% among films, against a bar of 2% and 22% for predicting no change", "least_change_taken_as_resolved": "4%"}, "mean coordination number": {"bar": "missed, with an error in a change of 13% (15% among films), against a bar of 10% and 69% for predicting no change", "least_change_taken_as_resolved": "17%"}}}, "atoms_in_the_cell": {"Al": 4, "Hf": 19, "O": 66, "Si": 3, "Ti": 8}, "density_g_per_cm3": 7.2, "youngs_modulus_gpa": 142.594, "mean_coordination": 5.971, "mean_bond_length_angstrom": 2.022, "formation_energy_ev_per_atom": -3.498, "static_dielectric_constant": 20.201, "refractive_index": 2.102, "tauc_gap_ev": 4.301, "bulk_modulus_gpa": 135.628, "shear_modulus_gpa": 53.818, "electronic_dielectric_constant": 4.263, "hse06_gap_between_levels_at_gamma_ev": 4.048, "failures": [], "structure_from_the_learned_potential": {"cubic_cell_side_angstrom": 10.522, "positions_angstrom": {"Al": [[3.048, 2.95, 10.291], [2.78, 9.038, 6.673], [3.84, 5.237, 8.885], [0.233, 8.661, 5.175]], "Hf": [[10.182, 2.16, 10.416], [7.094, 6.508, 10.249], [4.62, 0.173, 0.928], [0.449, 4.279, 7.618], [9.174, 5.895, 5.106], [6.15, 1.431, 3.131], [3.651, 8.951, 3.564], [7.797, 3.404, 7.735], [7.391, 0.197, 8.441], [3.679, 3.489, 3.123], [10.339, 0.746, 6.724], [7.437, 9.3, 4.868], [5.955, 3.368, 10.334], [0.756, 5.372, 0.177], [1.128, 0.323, 2.584], [6.185, 7.298, 7.113], [0.811, 3.399, 4.548], [6.302, 6.684, 3.326], [1.953, 10.202, 9.577]], "O": [[9.862, 4.391, 3.744], [5.434, 0.31, 7.593], [4.213, 2.009, 6.136], [5.898, 7.767, 9.087], [8.491, 6.157, 1.331], [0.985, 5.157, 5.738], [10.036, 7.416, 6.474], [2.865, 10.101, 2.01], [10.382, 7.253, 3.97], [3.085, 10.166, 7.987], [5.186, 5.548, 10.142], [0.558, 0.921, 8.604], [9.975, 1.603, 2.075], [5.798, 7.113, 1.389], [8.423, 1.413, 7.094], [3.237, 1.24, 10.359], [7.892, 2.684, 3.139], [2.68, 7.219, 4.723], [7.956, 0.263, 3.378], [2.208, 7.419, 7.214], [4.222, 1.652, 2.586], [7.29, 4.642, 9.279], [1.911, 2.203, 3.377], [0.566, 8.676, 9.622], [1.424, 9.342, 3.896], [6.096, 1.699, 1.047], [1.384, 3.415, 10.1], [3.655, 9.154, 10.253], [5.481, 3.096, 4.164], [6.207, 3.821, 6.563], [4.535, 8.433, 7.068], [4.233, 3.485, 9.128], [0.797, 0.517, 0.51], [6.863, 4.293, 1.353], [9.327, 9.717, 5.342], [9.636, 3.208, 8.748], [8.072, 6.915, 8.347], [3.88, 3.824, 1.121], [5.371, 8.04, 4.42], [1.966, 4.819, 3.138], [7.089, 9.164, 6.857], [4.723, 5.385, 2.901], [8.523, 8.263, 0.261], [5.986, 10.182, 9.907], [7.696, 5.319, 3.736], [2.354, 4.84, 7.873], [0.778, 2.593, 6.471], [5.342, 9.922, 2.657], [0.526, 6.709, 1.634], [3.098, 7.345, 2.221], [9.83, 3.977, 0.92], [10.135, 9.368, 1.857], [10.054, 1.607, 4.577], [0.008, 5.949, 8.982], [1.085, 9.674, 6.405], [2.738, 5.809, 10.363], [6.075, 0.438, 5.051], [3.656, 10.072, 5.382], [3.657, 4.333, 5.265], [6.821, 2.153, 8.98], [4.551, 5.909, 7.346], [9.089, 9.462, 8.438], [9.116, 4.594, 6.623], [7.444, 6.995, 5.49], [8.722, 0.725, 10.173], [7.905, 8.076, 3.177]], "Si": [[8.99, 1.512, 3.34], [4.817, 0.511, 6.109], [4.935, 3.399, 5.696]], "Ti": [[9.717, 7.665, 8.226], [1.679, 6.605, 3.238], [9.666, 9.647, 10.45], [2.801, 5.988, 6.377], [4.202, 6.013, 1.218], [8.428, 4.393, 2.214], [4.75, 9.306, 8.77], [9.341, 7.72, 2.063]]}}, "structure_relaxed_by_dft": {"cubic_cell_side_angstrom": 10.502, "positions_angstrom": {"Al": [[3.028, 2.938, 10.223], [2.768, 8.991, 6.67], [3.836, 5.236, 8.864], [0.218, 8.64, 5.157]], "Hf": [[10.178, 2.142, 10.387], [7.106, 6.477, 10.23], [4.62, 0.174, 0.929], [0.442, 4.232, 7.659], [9.178, 5.867, 5.115], [6.138, 1.444, 3.135], [3.644, 8.96, 3.569], [7.766, 3.384, 7.695], [7.369, 0.194, 8.415], [3.66, 3.474, 3.093], [10.301, 0.712, 6.726], [7.391, 9.294, 4.84], [5.94, 3.358, 10.3], [0.74, 5.389, 0.202], [1.123, 0.332, 2.58], [6.18, 7.268, 7.103], [0.843, 3.382, 4.582], [6.279, 6.66, 3.344], [1.955, 10.157, 9.581]], "O": [[9.872, 4.358, 3.761], [5.415, 0.298, 7.584], [4.172, 2.015, 6.154], [5.9, 7.74, 9.077], [8.626, 6.129, 1.223], [0.962, 5.148, 5.767], [10.012, 7.392, 6.442], [2.864, 10.093, 2.011], [10.349, 7.232, 3.954], [3.069, 10.128, 7.98], [5.177, 5.537, 10.126], [0.559, 0.909, 8.604], [9.947, 1.596, 2.06], [5.835, 7.07, 1.396], [8.389, 1.404, 7.061], [3.223, 1.235, 10.339], [7.879, 2.699, 3.129], [2.642, 7.261, 4.761], [7.936, 0.276, 3.385], [2.173, 7.399, 7.276], [4.218, 1.649, 2.562], [7.248, 4.647, 9.203], [1.91, 2.199, 3.361], [0.548, 8.643, 9.621], [1.403, 9.329, 3.881], [6.089, 1.713, 1.045], [1.371, 3.436, 9.987], [3.652, 9.123, 10.25], [5.442, 3.089, 4.164], [6.167, 3.845, 6.533], [4.514, 8.399, 7.068], [4.232, 3.482, 9.089], [0.796, 0.509, 0.513], [6.928, 4.319, 1.284], [9.292, 9.687, 5.329], [9.568, 3.185, 8.753], [8.081, 6.918, 8.335], [3.839, 3.813, 1.093], [5.373, 8.05, 4.425], [1.96, 4.829, 3.12], [7.058, 9.129, 6.833], [4.736, 5.349, 2.886], [8.456, 8.279, 0.272], [5.98, 10.159, 9.889], [7.755, 5.362, 3.658], [2.356, 4.826, 7.863], [0.766, 2.567, 6.491], [5.347, 9.912, 2.663], [0.596, 6.765, 1.639], [3.148, 7.341, 2.257], [9.889, 3.947, 0.945], [10.098, 9.354, 1.85], [10.06, 1.593, 4.564], [0.009, 5.929, 8.973], [1.081, 9.636, 6.394], [2.736, 5.817, 10.351], [6.044, 0.46, 5.051], [3.635, 10.05, 5.386], [3.58, 4.311, 5.238], [6.786, 2.14, 8.949], [4.533, 5.9, 7.323], [9.092, 9.464, 8.379], [9.1, 4.561, 6.623], [7.408, 6.919, 5.474], [8.703, 0.726, 10.133], [7.875, 8.061, 3.161]], "Si": [[8.978, 1.518, 3.337], [4.783, 0.52, 6.11], [4.881, 3.404, 5.691]], "Ti": [[9.724, 7.658, 8.203], [1.684, 6.61, 3.236], [9.626, 9.629, 10.436], [2.751, 5.989, 6.394], [4.203, 6.008, 1.207], [8.471, 4.382, 2.197], [4.745, 9.271, 8.758], [9.318, 7.706, 2.064]]}}, "run_times": ["melt and quench on the learned potential PET-MAD-S 1.6 (with VASP's single points, to correct its pressure), 6 runs (100 to 101 atoms): 5,881 to 10,526 s each on 4 vCPUs (AMD EPYC).", "r²SCAN+rVV10 relaxation in VASP, 6 runs (100 to 101 atoms): 531 to 2,384 s each on 16 vCPUs (AMD EPYC).", "r²SCAN response to a field in VASP, 4 runs (100 atoms): 1,229 to 2,133 s each on 16 vCPUs (AMD EPYC, Intel Xeon).", "r²SCAN+rVV10 force constants in VASP, 4 runs (100 atoms): 871 to 1,714 s each on 16 vCPUs (AMD EPYC, Intel Xeon).", "r²SCAN+rVV10 elastic constants in VASP, 5 runs (100 to 101 atoms): 1,457 to 6,077 s each on 16 vCPUs (AMD EPYC, Intel Xeon).", "HSE06 levels in VASP, 4 runs (100 atoms): 189 to 245 s each on 16 vCPUs (AMD EPYC).", "r²SCAN optical spectrum in VASP, 4 runs (100 atoms): 606 to 1,026 s each on 16 vCPUs (AMD EPYC).", "r²SCAN+rVV10 elastic constants in VASP, with no result: 1,187 s on 16 vCPUs (Intel Xeon)."]}